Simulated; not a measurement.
{"formula": "Th(BH4)3", "space_group": "Fm-3c", "property": "band gap", "method": {"name": "HSE06, without phonons or spin–orbit coupling", "program": "dft", "known_error": "In our tests HSE06 closed several narrow gaps, of up to 0.3 eV, and an optical one of 0.75 eV. A zero can also be false where the real crystal has a lower symmetry."}, "caution": "Some of these results are doubtful; see the notes after them.", "structure": {"cell": {"a": 11.477}, "sites": [["Th", "8b", 0, 0, 0], ["B", "24c", 0.25, 0, 0], ["H", "96i", 0, 0.0888, 0.19]], "relaxed_in": "r²SCAN", "starting_structure": "a calculated one from the Alexandria database"}, "values": {"band_gap_eV": 0.0}, "ground_state": {"method": "r²SCAN", "program": "dft", "energy_above_hull_meV_per_atom": 52, "band_gap_eV": 0.0, "band_gap_with_spin_orbit_eV": 0.0, "magnetic_order": "ferromagnetic"}, "notes_on_the_results": {"notes": ["Neither spin has a gap at the Fermi level in HSE06.", "The moments change markedly in HSE06: one on Th is 0.01 μB, against 0.24 μB in r²SCAN.", "HSE06's run for the gap ends with other moments than the ground state's: the net moment per formula unit goes from 0.91 to 0.03 μB.", "The remaining notes are on the crystal's structure and ground state.", "DFT often gives a metal weak moments that the real one lacks, so this one's may not be real.", "The ground state's Fermi level lies about 0.5 eV above a gap of about 5.2 eV, with 2 electrons between them for every 32 atoms."]}, "run_times": {"this_property": ["HSE06 single point with band energies (32 atoms, 4×4×4 k-mesh, bands at 2 k-points, spin-polarised): 41 s on 16 vCPUs (Intel Xeon)."]}}